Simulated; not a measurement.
{"material": "amorphous Ge₃₆P₁₁Se₅₃", "nominal_atomic_percent": {"Ge": 36.0, "P": 11.0, "Se": 53.0}, "how_its_cells_were_made": "A learned potential (a NEP) cooled 6 melts of about 100 atoms (starting temperature 1200 K) at 0.7 K/ps, under 0.3 GPa, and another, PET-MAD, annealed them. VASP, in r²SCAN+rVV10 without spin, then relaxed each glass's atoms and volume at 0 K. The melts were cooled under a load, which was chosen to bring six trial glasses near their measured densities. So fast a quench leaves more disorder than a real glass has, and the composition may really crystallise or unmix.", "cell": "Number 2 of 6. One cell's values scatter about the glass's.", "atoms_in_the_cell": {"Ge": 36, "P": 12, "Se": 54}, "structure": {"method": "A learned potential's quench, last relaxed in r²SCAN+rVV10 by our DFT code.", "cubic_cell_side_angstrom": 14.281, "positions_angstrom": {"Ge": [[13.41, 12.95, 2.85], [3.39, 7.39, 7.05], [1.07, 5.7, 11.4], [13.86, 8.68, 9.86], [9.37, 1.85, 3.4], [2.55, 13.82, 6.7], [7.75, 4.65, 12.62], [9.24, 4.5, 9.03], [4.24, 1.5, 6.23], [5.9, 3.2, 1.06], [4.01, 5.12, 12.09], [12.42, 11.54, 11.64], [10.73, 13.29, 12.5], [0.43, 14.17, 9.71], [1.27, 3.33, 5.29], [7.44, 9.9, 9.24], [9.2, 1.65, 6.9], [13.07, 3.1, 11.35], [13.58, 8.01, 2.97], [9.64, 5.26, 2.28], [2.39, 13.41, 1.49], [8.4, 7.75, 7.4], [9.6, 9.96, 0.61], [4.51, 12.18, 4.39], [2.26, 5.85, 3.01], [5.88, 6.78, 5.01], [8.21, 10.59, 12.91], [14.27, 0.37, 13.26], [0.52, 10.92, 7.96], [7.07, 1.72, 9.94], [5.81, 0.54, 1.58], [3.19, 2.06, 11.38], [10.2, 7.63, 2.54], [12.1, 2.77, 1.45], [6.46, 13.32, 7.75], [5.5, 11.61, 0.86]], "P": [[0.15, 0.0, 6.22], [12.97, 9.62, 1.36], [7.33, 5.16, 1.68], [5.63, 5.49, 3.06], [7.09, 3.74, 8.54], [11.87, 13.46, 8.52], [0.75, 1.5, 11.37], [11.33, 8.32, 0.59], [1.79, 6.82, 5.14], [13.38, 0.8, 8.0], [13.4, 12.25, 9.56], [11.94, 10.98, 2.79]], "Se": [[13.31, 12.55, 5.43], [3.84, 0.02, 3.27], [14.2, 4.54, 13.03], [11.23, 0.4, 10.37], [0.9, 8.79, 4.58], [9.76, 4.27, 11.37], [8.37, 9.15, 2.52], [5.08, 0.84, 8.58], [8.73, 9.15, 11.13], [7.41, 2.53, 13.53], [1.18, 11.64, 2.35], [10.82, 4.63, 0.36], [1.66, 9.75, 9.84], [14.0, 6.3, 9.59], [2.46, 13.22, 9.04], [5.96, 9.99, 13.49], [3.46, 3.37, 13.55], [12.24, 1.7, 13.33], [2.76, 4.3, 10.17], [0.31, 6.25, 1.72], [4.66, 10.45, 2.73], [10.81, 3.05, 7.92], [10.27, 1.05, 1.46], [10.67, 11.99, 1.18], [4.7, 5.35, 6.47], [2.79, 11.56, 5.88], [7.27, 12.91, 1.73], [7.59, 6.52, 14.19], [12.79, 9.36, 7.91], [10.35, 3.91, 4.09], [7.33, 3.02, 6.43], [5.85, 11.68, 9.38], [14.11, 1.55, 4.58], [2.66, 3.54, 3.38], [6.37, 7.85, 8.62], [11.71, 7.49, 4.35], [6.99, 2.08, 3.3], [8.24, 6.73, 5.3], [12.69, 9.16, 11.87], [6.63, 12.93, 5.39], [8.94, 10.07, 7.4], [8.55, 14.27, 8.59], [10.09, 0.38, 5.14], [3.88, 12.97, 13.98], [0.09, 5.38, 5.7], [10.14, 6.68, 8.58], [8.32, 12.79, 12.16], [1.21, 1.11, 0.88], [4.7, 8.75, 5.41], [14.22, 12.31, 13.16], [6.12, 5.5, 11.1], [2.28, 2.68, 7.31], [2.75, 7.13, 12.33], [4.16, 6.67, 1.79]]}}, "density": {"method": "The volume that VASP's r²SCAN+rVV10 gave after the learned potential's quench.", "known_error": "It was about 4% under the measured density in 32 chalcogenide glasses and films.", "g_per_cm3": 4.13}, "thermal_conductivity": {"method": "Calculated by the harmonic theory of Allen and Feldman, in r²SCAN+rVV10 without spin, by our plane-wave PAW DFT code. That relaxed the cell's atoms again at its volume, to 0.003 eV/Å, and found its force constants by perturbation theory, at 300 eV and Γ. They were interpolated to 4×4×4 wavevectors, with the long-ranged forces of the Born charges. A mode's diffusivity sums its couplings to the others by the heat flux, and we gave that sum's delta function a Gaussian's standard deviation of 0.45 meV, which is four spacings of the lower half of the modes. The modes have Bose–Einstein statistics, and the structure is frozen at every temperature. Anharmonicity, the long free paths of sound waves, any electrons' heat and a film's interfaces are left out.", "known_error": "It usually reads low, and it failed its check on changes. For about 35 chalcogenide glasses and films at room temperature, it gave a median of about 0.75 of the measured value, and 0.6 to 1.15 for eight in ten. Most bulk selenides read about 0.7, as did Ge₂Sb₂Te₅, the best-measured film, while one laboratory's films and two Te-rich glasses mostly read high. It followed the changes among bulk Ge–Ga–Se glasses, but among like tellurides it did worse than assuming none. Other temperatures are unchecked, and many such glasses soften or crystallise below 600 K.", "at_300_k_w_per_m_k": 0.156, "along_x_y_and_z_at_300_k_w_per_m_k": [0.148, 0.155, 0.164], "by_temperature_w_per_m_k": {"100 K": 0.138, "150 K": 0.148, "200 K": 0.152, "250 K": 0.154, "300 K": 0.156, "400 K": 0.157, "500 K": 0.158, "600 K": 0.158}}, "dielectric_response": {"method": "Perturbation theory in r²SCAN+rVV10 by our DFT code, on one shifted k-point, with the ions' part from the harmonic modes at Γ. One soft mode can dominate that part in a cell.", "known_error": "These weren't checked against measurements, and defect levels in a quenched cell's gap can inflate them. In 99 chalcogenide cells the electronic constant was a median 6% above that of a method in VASP, and the static one 9%. In this cell, the program warned that the k-points may be too few for this response.", "electronic_dielectric_constant": 7.82, "static_dielectric_constant": 11.4, "mean_born_charges_e": {"Ge": 2.1, "P": -0.1, "Se": -1.38}}, "run_times": ["r²SCAN+rVV10 relaxation, perturbation theory with a field and Allen–Feldman sums in our DFT code (102 atoms): 950 s on 16 vCPUs (AMD EPYC)."]}